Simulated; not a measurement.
{"series": "Zr on Zn's site in different crystals, at a charge of +2, as a scatterer of heat", "what_changes": "the host, in order of its own conductivity", "about": "These values are gathered from the members' own records, and the series may have further members that aren't given here. A pair of members is compared in the methods that have both. The methods disagree on it if two put it in opposite orders, each by more than any stated margin, and it's otherwise too close to tell if one is within that margin. Signs are counted likewise. A percentage is null where the mean size is within the margin. Agreement between methods doesn't show that they're right.", "quantities": [{"quantity": "the thermal resistivity that 1e20 defects per cm³ add at 300 K, in m K/kW", "methods_and_checks": ["Each value is from VASP's force constants in that method, our T-matrix for one defect, and phono3py's Boltzmann equation, with our own sum over the three lowest branches. HSE06 and PBEsol take part of their force constants from r²SCAN, so the three aren't independent. Scattering by free carriers is left out, and for dopants that give them the measured added resistivity is typically four times r²SCAN's. For other impurities r²SCAN's is typically off by a factor of 1.6, either way. Both missed our pass mark of 1.5. Defects nearly always lower the conductivity, so the tally of signs says little here."], "members": [{"member": "ordered InGaZnO4", "r²SCAN": 5.12, "HSE06": 5.01, "PBEsol": 5.15}, {"member": "ZnO", "r²SCAN": 14.4, "HSE06": 12.2, "PBEsol": 13.4}], "agreement": {"all methods": {"on_each_member's_sign": {"agree": 2, "disagree": 0}, "on_each_pair's_order": {"agree": 1, "disagree": 0}}, "HSE06 against r²SCAN": {"on_each_member's_sign": {"agree": 2, "disagree": 0}, "on_each_pair's_order": {"agree": 1, "disagree": 0}, "mean_difference": -1.16, "mean_absolute_difference_as_percent_of_the_mean_size": 11.8, "mean_absolute_difference_in_changes_between_members_as_percent_of_their_mean_size": 22.5}, "PBEsol against r²SCAN": {"on_each_member's_sign": {"agree": 2, "disagree": 0}, "on_each_pair's_order": {"agree": 1, "disagree": 0}, "mean_difference": -0.485, "mean_absolute_difference_as_percent_of_the_mean_size": 5.3, "mean_absolute_difference_in_changes_between_members_as_percent_of_their_mean_size": 11.1}}}, {"quantity": "the fall in the conductivity, as a mean over directions, at 300 K with 1e20 defects per cm³, in per cent", "methods_and_checks": ["Each value is from VASP's force constants in that method, our T-matrix for one defect, and phono3py's Boltzmann equation, with our own sum over the three lowest branches. HSE06 and PBEsol take part of their force constants from r²SCAN, so the three aren't independent. Scattering by free carriers is left out, and for dopants that give them the measured added resistivity is typically four times r²SCAN's. For other impurities r²SCAN's is typically off by a factor of 1.6, either way. Both missed our pass mark of 1.5. Defects nearly always lower the conductivity, so the tally of signs says little here."], "members": [{"member": "ordered InGaZnO4", "r²SCAN": 11.2, "HSE06": 11.3, "PBEsol": 10.7}, {"member": "ZnO", "r²SCAN": 39.7, "HSE06": 38.6, "PBEsol": 37.1}], "agreement": {"margin": 1.0, "all methods": {"on_each_member's_sign": {"agree": 2, "disagree": 0}, "on_each_pair's_order": {"agree": 1, "disagree": 0}}, "HSE06 against r²SCAN": {"on_each_member's_sign": {"agree": 2, "disagree": 0}, "on_each_pair's_order": {"agree": 1, "disagree": 0}, "mean_difference": -0.5, "mean_absolute_difference_as_percent_of_the_mean_size": 2.4, "mean_absolute_difference_in_changes_between_members_as_percent_of_their_mean_size": 4.2}, "PBEsol against r²SCAN": {"on_each_member's_sign": {"agree": 2, "disagree": 0}, "on_each_pair's_order": {"agree": 1, "disagree": 0}, "mean_difference": -1.55, "mean_absolute_difference_as_percent_of_the_mean_size": 6.1, "mean_absolute_difference_in_changes_between_members_as_percent_of_their_mean_size": 7.4}}}, {"quantity": "the guest's mean stiffness against being moved alone, as a change in per cent from that of the atom that it replaces", "methods_and_checks": ["Each value is from VASP's force constants in that method, our T-matrix for one defect, and phono3py's Boltzmann equation, with our own sum over the three lowest branches. HSE06 and PBEsol take part of their force constants from r²SCAN, so the three aren't independent. Scattering by free carriers is left out, and for dopants that give them the measured added resistivity is typically four times r²SCAN's. For other impurities r²SCAN's is typically off by a factor of 1.6, either way. Both missed our pass mark of 1.5."], "members": [{"member": "ordered InGaZnO4", "r²SCAN": 172.0, "HSE06": 177.0, "PBEsol": 173.0}, {"member": "ZnO", "r²SCAN": 153.0, "HSE06": 166.0, "PBEsol": 157.0}], "agreement": {"margin": 2.0, "all methods": {"on_each_member's_sign": {"agree": 2, "disagree": 0}, "on_each_pair's_order": {"agree": 1, "disagree": 0}}, "HSE06 against r²SCAN": {"on_each_member's_sign": {"agree": 2, "disagree": 0}, "on_each_pair's_order": {"agree": 1, "disagree": 0}, "mean_difference": 9.0, "mean_absolute_difference_as_percent_of_the_mean_size": 5.5, "mean_absolute_difference_in_changes_between_members_as_percent_of_their_mean_size": 42.1}, "PBEsol against r²SCAN": {"on_each_member's_sign": {"agree": 2, "disagree": 0}, "on_each_pair's_order": {"agree": 1, "disagree": 0}, "mean_difference": 2.5, "mean_absolute_difference_as_percent_of_the_mean_size": 1.5, "mean_absolute_difference_in_changes_between_members_as_percent_of_their_mean_size": 15.8}}}]}